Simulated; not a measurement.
{"formula": "Hf5O2N5", "space_group": "Cm", "property": "Bader charges", "method": {"name": "r²SCAN, with Bader's analysis of the density", "program": "our DFT code", "known_error": "In our tests on over 100 crystals, our DFT code's and VASP's mean charges of an element differed by 0.01 e in the median, and by about 0.3 e at most, in perchlorates, where our DFT code's match a calculation with all the electrons."}, "notes": ["Sites are numbered by element in the order of the structure's list, and are given only where an element's atoms differ by 0.05 e or more.", "A Bader charge is not an oxidation state: in a salt it's usually smaller, and in an alloy it also counts how the atoms share the space.", "Our own script averages the atoms' charges, and gives any maximum of the density on a bond between two like atoms of a non-metal or metalloid to those atoms.", "Electrons between the atoms, as in an electride, count as an atom's unless the density has a maximum there.", "The values leave out spin–orbit coupling."], "caution": "The crystal's structure or ground state is in some doubt; see the notes after the results.", "values": {"mean_charges_e": {"Hf": 2.38, "O": -1.42, "N": -1.81}, "charges_of_unlike_sites_e": {"Hf1": 2.35, "Hf2": 2.37, "Hf3": 2.34, "Hf4": 2.41, "Hf5": 2.43, "N1": -1.78, "N2": -1.83, "N3": -1.78, "N4": -1.83, "N5": -1.84}, "mean_basin_volumes_Å3": {"Hf": 10.5, "O": 11.7, "N": 12.7}}, "structure": {"cell": {"a": 10.33, "b": 3.063, "c": 9.148, "beta": 105.95}, "sites": [["Hf", "2a", 0, 0, 0], ["Hf", "2a", 0.1002, 0, 0.4252], ["Hf", "2a", 0.221, 0, 0.8384], ["Hf", "2a", 0.4163, 0, 0.6198], ["Hf", "2a", 0.8092, 0, 0.2166], ["O", "2a", 0.1573, 0, 0.2137], ["O", "2a", 0.7633, 0, 0.471], ["N", "2a", 0.0651, 0, 0.635], ["N", "2a", 0.3779, 0, 0.0693], ["N", "2a", 0.4484, 0, 0.3655], ["N", "2a", 0.6211, 0, 0.9348], ["N", "2a", 0.8515, 0, 0.7751]], "relaxed_in": "r²SCAN", "starting_structure": "a calculated one from the Materials Project"}, "ground_state": {"method": "r²SCAN", "program": "our DFT code", "energy_above_hull_meV_per_atom": 79, "magnetic_order": "none"}, "notes_on_the_results": {"notes": ["The remaining notes are on the crystal's structure and ground state.", "Another structure of this formula, one from the Materials Project in space group C2/m, lies 19 meV per atom below the crystal."]}, "run_times": {"this_property": ["Our DFT code, r²SCAN single point with Bader charges (12 atoms, 750 k-points): 30 s on 16 vCPUs (AMD EPYC)."]}}